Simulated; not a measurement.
{"formula": "SrNb6O16", "space_group": "Amm2", "property": "relaxed structure and formation energy", "method": {"name": "r²SCAN", "program": "dft", "known_error": "On oxides and halides in our tests, it missed measured formation enthalpies by 0.07 eV per atom and volumes by 1% on average. Its competing phases and elements may have used one too. Put on one zero, their energies agreed within 0.13 meV per atom in nine of ten, but about one magnetic run in fifty ended in another state."}, "notes": ["A learned potential took the relaxation's first steps, and DFT finished it. No distortion of lower symmetry was looked for, except any that an order of spins or orbitals brings, so the crystal may be unstable against one.", "The hull is built from a list of measured and predicted phases of these elements, in the same method. Most of those were relaxed by a learned potential and then loosely by DFT, which in a few left the potential's cell as it was.", "In our tests the cohesive energies of 22 transition metals missed by 0.4 eV per atom on average, and a compound carries its elements' errors in proportion.", "A label such as Nb1 counts that element's sites, in the structure's order.", "The formation energy is relative to fcc Sr (ferromagnetic in r²SCAN, unlike the real metal; the moments lower that metal by about 8 meV per Sr atom), bcc Nb and O₂ molecules.", "Our list of phases has no other structure of this formula, so none was compared.", "The gap in r²SCAN is typically 20 to 30% too narrow, by our tests."], "structure": {"cell": {"a": 3.862, "b": 10.36, "c": 14.839}, "sites": [["Sr", "2a", 0, 0, -0.0004], ["Nb", "2b", 0.5, 0, 0.1915], ["Nb", "2b", 0.5, 0, 0.4052], ["Nb", "4e", 0.5, 0.1817, 0.8369], ["Nb", "4e", 0.5, 0.1869, 0.5837], ["O", "2a", 0, 0, 0.1748], ["O", "2a", 0, 0, 0.396], ["O", "2b", 0.5, 0, 0.5417], ["O", "2b", 0.5, 0, 0.8864], ["O", "4d", 0, 0.1716, 0.8601], ["O", "4d", 0, 0.1861, 0.5863], ["O", "4e", 0.5, 0.1242, 0.288], ["O", "4e", 0.5, 0.1277, 0.0845], ["O", "4e", 0.5, 0.1483, 0.7145], ["O", "4e", 0.5, 0.1926, 0.4452]], "relaxed_in": "r²SCAN", "before_relaxation": {"source": "a calculated one from the Materials Project", "space_group": "Amm2", "cell": {"a": 3.917, "b": 10.542, "c": 15.031}, "sites": [["Sr", "2a", 0, 0, 0], ["Nb", "2b", 0.5, 0, 0.1922], ["Nb", "2b", 0.5, 0, 0.4052], ["Nb", "4e", 0.5, 0.181, 0.8376], ["Nb", "4e", 0.5, 0.1873, 0.5837], ["O", "2a", 0, 0, 0.1737], ["O", "2a", 0, 0, 0.3951], ["O", "2b", 0.5, 0, 0.5412], ["O", "2b", 0.5, 0, 0.8869], ["O", "4d", 0, 0.1705, 0.8611], ["O", "4d", 0, 0.1843, 0.5873], ["O", "4e", 0.5, 0.1247, 0.2874], ["O", "4e", 0.5, 0.1282, 0.0834], ["O", "4e", 0.5, 0.1495, 0.7151], ["O", "4e", 0.5, 0.1919, 0.4448]]}}, "values": {"formation_energy_eV_per_atom": -2.966, "energy_above_hull_meV_per_atom": 19, "cohesive_energy_eV_per_atom": 6.7, "band_gap_eV": 2.19, "gap_is_direct": false, "least_direct_gap_eV": 2.87, "density_g_per_cm3": 5.04, "volume_Å3_per_atom": 12.91, "magnetic_order": "none", "dimensions_of_bonding": 3, "is_polar": true, "nearest_neighbours_Å": {"Nb–O": 1.85, "Sr–O": 2.56}, "neighbours": {"Sr": "9 O at 2.56 to 2.73 Å [2 more O at 3.50 Å]", "Nb1, Nb3 and Nb4": "6 O at 1.85 to 2.14 Å [NbO₆ octahedron, uneven bonds, angles 71 to 108°]", "Nb2": "7 O at 1.94 to 2.16 Å [NbO₇ pentagonal bipyramid]", "O1 and O5": "2 Nb at 1.95 to 1.96 Å (159 to 165° apart) and 1 Sr at 2.60 to 2.73 Å", "O2, O6 and O9": "2 Nb at 1.85 to 1.98 Å (158 to 178° apart)", "O3": "3 Nb at 2.03 Å", "O4 and O8": "2 Nb at 1.92 to 2.07 Å (130 to 137° apart) and 2 Sr at 2.56 to 2.66 Å", "O7 and O10": "3 Nb at 1.93 to 2.16 Å"}, "shortest_distances_of_other_pairs_Å": {"Nb–Nb": 3.17, "Sr–Nb": 3.44, "Sr–Sr": 3.86}, "lowest_mixture_of_other_formulas": [{"formula": "SrNb4O11", "space_group": "P6_322", "share_of_atoms": 0.696, "formation_energy_eV_per_atom": -3.028, "structure_is_by_analogy": true}, {"formula": "Nb2O5", "space_group": "C2/c", "share_of_atoms": 0.304, "formation_energy_eV_per_atom": -2.889, "structure_is_from": "the Materials Project"}], "energy_above_that_mixture_meV_per_atom": 19}, "notes_on_the_results": {"notes": ["Through its 9 O, Sr shares faces with 2 Sr and 2 Nb, edges with 4 Nb, and corners with 4 Nb. Through its 6 to 7 O, each Nb shares faces with 0 to 2 Sr, edges with 0 to 2 Sr and 1 to 5 Nb, and corners with 0 to 2 Sr and 2 to 6 Nb.", "The relaxed crystal is itself among the listed phases, one from the Materials Project, and the Materials Project or the COD lists a sample in its space group.", "No moments survive from a start with parallel spins.", "The band gap is indirect, from a point near k = (0.5, 0.67, 0) to the zone-boundary point k = (0, 0, 1). The least direct gap lies at the zone-boundary point k = (0, 0, 1). Here k is in the reciprocal axes of the conventional cell."]}, "run_times": {"relaxation_and_ground_state": ["r²SCAN single point, 2 runs (23 atoms): 18 s (128 k-points) and 20 s (40 k-points, spin-polarised) on 4 vCPUs (AMD EPYC).", "r²SCAN relaxation (23 atoms, 40 k-points, 7 steps): 12 s on 16 vCPUs (AMD EPYC).", "r²SCAN single point with band energies (23 atoms, 40 k-points, bands at 57 k-points): 15 s on 16 vCPUs (AMD EPYC).", "r²SCAN single point with band energies, 2 runs (23 atoms, 40 k-points): 9 s (bands at 10 k-points) and 13 s (bands at 20 k-points) on 4 vCPUs (AMD EPYC).", "Together these used 11 vCPU-minutes."]}}